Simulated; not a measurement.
{"formula": "YNiAl4Ge2", "space_group": "R-3m", "property": "pair of antisites", "of": {"defect": "Al and Ge on each other's sites", "charge": 0}, "method": {"name": "r²SCAN supercell, relaxed in a fixed cell", "program": "dft", "known_error": "It wasn't checked against measurement; in our tests larger cells changed it by up to 0.52 eV, and may change it by more where the two atoms aren't neighbours or leave their sites."}, "notes": ["Two nearby atoms of unlike elements, from among Al, Ge, Ni and Y, were exchanged in a supercell of 56 atoms that repeats every 10.8 Å, and all atoms were relaxed in the fixed cell.", "An element's sites are numbered in the order in which the structure lists them."], "values": {"energy_to_exchange_two_nearby_atoms_eV": 1.86}, "structure": {"cell": {"a": 4.07, "c": 30.852}, "sites": [["Y", "3a", 0, 0, 0], ["Ni", "3b", 0, 0, 0.5], ["Al", "6c", 0, 0, 0.189], ["Al", "6c", 0, 0, 0.423], ["Ge", "6c", 0, 0, 0.2764]], "relaxed_in": "r²SCAN", "starting_structure": "a calculated one from the Open Quantum Materials Database"}, "ground_state": {"method": "r²SCAN", "program": "dft", "energy_above_hull_meV_per_atom": 0, "magnetic_order": "none"}, "notes_on_the_results": {"notes": ["The cheapest pair that stays exchanged is Al1–Ge (2.70 Å), whose exchange takes 1.86 eV.", "The mean distance to the atoms that were nearest to each site goes from 2.60 to 2.59 Å with Ge on Al1's site (3 Ni and 4 Al, which end at 2.43 to 2.74 Å) and from 2.59 to 2.59 Å with Al on Ge's site (1 Ge and 3 Al).", "A learned potential (PET-OMat) gave DFT its first guesses, and found no other low minimum by pushing the atoms around this pair, leaving aside any in which it goes back. Also relaxed: Al2–Ge (2.56 Å), 0.10 eV higher; Al2–Ni (2.38 Å), 0.59 eV higher; Ge–Ni (4.12 Å), 0.72 eV higher; Ge–Y (5.02 Å) from a pushed guess, 4.36 eV higher. Part of that comparison is only on the relaxation's coarser k-points. Ge–Y (2.93 Å) doesn't count, since on relaxing one of the two atoms goes back to its own site. Further pairs were relaxed only with that potential, which puts Al1–Ni (2.45 Å), Al2–Y (3.63 Å) and Al1–Y (5.03 Å) higher, though it can misrank them, but can't rule out Ni–Y (5.65 Å)."]}, "run_times": {"this_property": ["The learned potential PET-OMat, relaxations of a supercell with an antisite pair, 2 runs (56 atoms): 56 s (9 defect positions) and 2.3 min (1 defect position) on 16 vCPUs (AMD EPYC).", "r²SCAN relaxation in a fixed cell, 8 runs (56 atoms, 3×3×3 k-mesh): from 49 s (4 steps) to 2.5 min (12 steps) on 16 vCPUs (AMD EPYC), summing to 9.8 min.", "r²SCAN single point, 16 runs: from 26 s (8 atoms, 1,260 k-points) to 5.6 min (56 atoms, 3×3×3 k-mesh, spin-polarised) on 16 vCPUs (AMD EPYC), summing to 38 min.", "r²SCAN single point (8 atoms, 189 k-points): 20 s on 4 vCPUs (AMD EPYC).", "Together these used 14 vCPU-hours.", "Its runs, timed or not, include those on the perfect crystal."]}}